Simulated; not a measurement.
{"material": "amorphous SiO₂/largely crystalline HfO₂ with an oxide layer of 75% W and 25% Lu", "family": "dipole layers between amorphous silica and largely crystalline hafnia", "design": {"dopant": "Lu", "codopant": "W", "share": 75}, "added_cations_1e14_per_cm2": {"Lu": 1.81, "W": 5.44}, "method": "Learned potentials made this structure. NEP89 quenched the two films, and PET-MAD relaxed them, and then, with every mass set to 25 u, melted the middle of the stack at 5000 K, held it at 3200 K for 4.5 ps, cooled it to 1400 K in 9 ps and then to 100 K, and relaxed it. r²SCAN at 500 eV (PAW, Γ point, dipole correction) then relaxed it for up to 12 steps, towards 0.12 eV/Å. Atoms tagged 0 stayed where the potentials put them, and those tagged 2 moved as one body. The undoped stacks' and crystalline oxides' values were calculated beforehand in the DFT code, with the same PAW files. A threshold shift is the vacuum step of a blank, which is the same stack with a layer of HfO₂, less this stack's.", "check_against_measurements": "This method missed its check: for six elements, differences between mean shifts were 0.32 V off, where 0.25 was allowed and predicting no change gives 0.44. That supports a large change's direction, and not its size. The other quantities are unchecked. No measured shift was compared for Lu. No measured shift was compared for W.", "limits": "There is no silicon channel, gate metal or fixed charge, and the layer was put at the interface by hand. The potentials have no explicit long-range electrostatics. PET-MAD's energies favour large dipoles more than r²SCAN's do, so it probably exaggerates differences between layers. The slab's free faces can set its gap. The melt's height is fixed by an assumed volume for each oxide, which the added thickness mostly repeats.", "note": "This is one small glass. Its step scatters from glass to glass by 0.6 to 1.2 V, depending on the layer, so only the mean of many is a prediction. A state's shares are as the DFT code divides it among the atoms, and another division would give other shares.", "zero_of_the_shifts": "The blank only adds HfO₂ to HfO₂, which should shift nothing, yet its vacuum step lies 0.26 ± 0.05 V from that of the stack with no layer, for an unknown cause. So the zero of these shifts is unsure by about that much, and those from the blank were mostly more negative than the measured ones. This layer's mean shift is negative from the blank and positive from the stack with no layer, so the calculation doesn't show which way it moves a threshold.", "threshold_shift_of_all_cells_V": {"mean": -0.038, "standard_error": 0.074, "cells": 126, "mean_from_the_stack_with_no_layer": 0.243}, "r2SCAN": {"vacuum_step_hafnia_less_silica_eV": -2.163, "slab_gap_eV": 3.073, "highest_filled_state_shares": {"Si": 0.0, "O": 0.95, "Hf": 0.04, "W": 0.01, "Lu": 0.0}, "lowest_empty_state_shares": {"Si": 0.0, "O": 0.37, "Hf": 0.07, "W": 0.56, "Lu": 0.0}, "threshold_shift_V": 0.637, "largest_force_left_eV_per_angstrom": 0.108, "dopants": {"Lu": {"effective_coordination_number": 6.61, "oxygen_bond_angstrom": 2.285, "share_of_its_oxygens_on_Si": 0.0, "share_of_its_oxygens_on_Hf": 0.83}, "W": {"effective_coordination_number": 4.56, "oxygen_bond_angstrom": 1.84, "share_of_its_oxygens_on_Si": 0.11, "share_of_its_oxygens_on_Hf": 0.68}}, "Si_O_Si_bridges": 45, "oxygens_on_one_Si": 6, "O_O_bonds": 0}, "structure_from_the_learned_potentials": {"cell_angstrom": [10.5, 10.5, 31.0], "elements": "Si Si O O Si O Si O Si Si O O O O O O Si O O Si O O Si O O O O O Si O O O O Si O O Si Si O O Si O Si Si O O Si Si O O O O O O Si O O O O O O O Si O O Si O Si Si O O Si O O O Hf Hf O Hf Hf O Hf Hf O O O O O O Hf O O O O O O O O O Hf Hf O O O Hf Hf O O O Hf O O O O Hf O Hf O O Hf Hf O Hf Hf Hf Hf O O O O O Hf O Hf O O O O O Hf O O O Hf O W O O W O O O O O O O O O W O O O O O Lu W W O O W O Lu O", "tags": "10101111000111100010000110110000000110011110001110101001110001100001000111221222111212212211122122212112111212222121112212112121112222112121112211111111111111111111111111111", "positions_angstrom": [[0.39, 5.41, 13.867], [3.743, 7.962, 6.539], [4.58, 2.18, 18.343], [6.683, 7.696, 8.434], [9.394, 7.75, 12.583], [1.287, 7.826, 9.879], [5.816, 9.769, 12.588], [2.69, 5.598, 9.561], [7.82, 4.75, 7.592], [2.595, 2.684, 7.869], [5.491, 1.182, 6.706], [9.408, 8.874, 13.764], [5.904, 5.424, 12.889], [4.593, 0.216, 13.102], [5.955, 10.016, 10.96], [7.615, 5.301, 9.111], [2.109, 6.927, 8.849], [10.08, 1.79, 8.705], [6.13, 6.844, 10.788], [6.416, 6.373, 9.319], [4.412, 10.348, 8.668], [3.906, 3.559, 8.188], [4.159, 0.345, 7.131], [7.179, 10.198, 13.358], [5.559, 8.182, 12.865], [9.396, 4.462, 7.429], [5.118, 2.825, 12.794], [4.162, 1.356, 10.814], [6.806, 7.455, 6.822], [1.114, 6.364, 7.717], [6.284, 1.548, 9.202], [2.072, 2.208, 9.305], [2.573, 7.153, 5.687], [4.028, 4.717, 9.309], [5.128, 5.672, 8.656], [0.674, 4.004, 13.104], [10.456, 8.749, 9.786], [6.64, 1.864, 7.636], [7.368, 5.939, 6.567], [3.492, 4.799, 13.346], [1.034, 2.41, 12.881], [0.003, 6.575, 12.81], [8.098, 9.535, 14.532], [9.496, 8.738, 6.894], [3.752, 9.564, 6.239], [1.523, 3.654, 7.195], [4.106, 1.606, 12.417], [0.697, 1.423, 9.851], [4.498, 4.323, 10.814], [0.493, 5.216, 5.499], [7.96, 7.017, 12.636], [6.892, 3.44, 7.359], [0.544, 1.652, 14.272], [9.544, 8.254, 8.456], [1.056, 6.641, 6.125], [9.604, 8.448, 11.13], [0.562, 10.278, 9.831], [0.449, 1.925, 11.407], [3.296, 7.754, 8.104], [2.926, 1.389, 6.978], [8.011, 1.134, 7.239], [8.485, 0.027, 15.748], [4.744, 4.368, 12.426], [10.473, 7.84, 5.942], [5.292, 7.533, 6.207], [9.605, 1.288, 7.211], [10.063, 10.273, 6.829], [5.224, 0.533, 9.913], [0.107, 3.94, 6.491], [7.954, 8.522, 6.352], [10.096, 2.412, 6.103], [6.39, 6.878, 12.364], [0.528, 10.494, 16.724], [3.218, 5.928, 21.532], [1.888, 4.026, 23.684], [8.607, 0.525, 25.066], [9.17, 0.317, 17.566], [4.606, 7.531, 23.49], [3.361, 0.527, 25.075], [6.022, 2.277, 23.965], [3.276, 9.75, 18.138], [7.372, 7.466, 16.935], [9.588, 0.546, 21.355], [9.858, 4.029, 23.48], [0.486, 2.193, 21.792], [9.857, 0.528, 23.483], [4.657, 2.28, 25.442], [5.528, 0.322, 19.773], [4.606, 0.531, 23.488], [0.774, 5.777, 23.965], [0.085, 0.496, 19.548], [5.783, 5.723, 21.847], [7.921, 0.899, 19.252], [9.855, 7.528, 23.48], [1.887, 7.529, 23.685], [5.437, 4.527, 19.68], [9.905, 2.28, 25.44], [7.465, 9.278, 25.489], [7.464, 5.773, 25.494], [3.22, 4.656, 15.289], [6.021, 9.277, 23.967], [8.437, 2.091, 21.7], [5.312, 2.33, 21.487], [2.214, 2.278, 25.501], [6.955, 9.411, 19.856], [6.377, 2.281, 19.438], [7.683, 3.852, 20.197], [2.215, 9.278, 25.5], [5.772, 9.308, 21.824], [3.359, 7.527, 25.077], [7.136, 0.527, 23.674], [4.607, 4.035, 23.49], [1.886, 0.527, 23.687], [7.657, 6.099, 18.603], [0.774, 2.277, 23.969], [2.691, 0.879, 20.486], [9.415, 3.842, 21.414], [8.496, 9.237, 21.099], [9.906, 9.274, 25.44], [8.61, 7.524, 25.066], [1.412, 2.287, 19.802], [7.463, 2.275, 25.488], [4.354, 0.359, 21.424], [4.406, 7.522, 21.268], [0.773, 9.276, 23.968], [9.844, 7.578, 21.399], [7.137, 4.027, 23.675], [9.897, 2.204, 16.917], [3.227, 7.442, 19.366], [2.744, 3.731, 20.266], [7.133, 7.525, 23.682], [3.359, 4.027, 25.076], [9.905, 5.775, 25.437], [8.61, 4.025, 25.064], [0.423, 5.803, 21.834], [5.435, 0.265, 16.664], [4.656, 5.778, 25.452], [0.464, 9.32, 21.84], [2.213, 5.778, 25.496], [4.302, 4.214, 21.378], [0.096, 3.89, 19.859], [3.242, 9.116, 21.46], [4.658, 9.28, 25.446], [6.019, 5.775, 23.973], [1.886, 1.952, 17.894], [3.701, 7.767, 17.258], [6.165, 7.468, 20.105], [0.455, 7.575, 19.803], [6.947, 5.62, 20.131], [5.491, 7.855, 17.657], [2.619, 2.08, 12.827], [1.81, 3.409, 15.74], [6.949, 5.596, 16.133], [8.406, 5.958, 21.277], [7.995, 9.073, 18.154], [1.636, 6.021, 14.846], [0.816, 5.303, 17.793], [4.923, 3.589, 15.657], [0.439, 6.419, 16.513], [2.933, 1.036, 15.839], [3.656, 5.985, 16.78], [7.272, 8.317, 15.209], [1.634, 7.699, 16.993], [7.052, 2.985, 17.614], [1.621, 5.698, 19.966], [3.944, 0.79, 17.315], [6.679, 3.823, 16.052], [7.638, 3.155, 14.822], [9.892, 5.404, 15.155], [0.974, 1.72, 16.158], [9.45, 7.298, 16.906], [1.812, 9.316, 19.862], [3.774, 8.548, 15.75]]}, "structure_after_r2SCAN": {"cell_angstrom": [10.5, 10.5, 31.0], "elements": "Si Si O O Si O Si O Si Si O O O O O O Si O O Si O O Si O O O O O Si O O O O Si O O Si Si O O Si O Si Si O O Si Si O O O O O O Si O O O O O O O Si O O Si O Si Si O O Si O O O Hf Hf O Hf Hf O Hf Hf O O O O O O Hf O O O O O O O O O Hf Hf O O O Hf Hf O O O Hf O O O O Hf O Hf O O Hf Hf O Hf Hf Hf Hf O O O O O Hf O Hf O O O O O Hf O O O Hf O W O O W O O O O O O O O O W O O O O O Lu W W O O W O Lu O", "tags": "10101111000111100010000110110000000110011110001110101001110001100001000111221222111212212211122122212112111212222121112212112121112222112121112211111111111111111111111111111", "positions_angstrom": [[0.415, 5.348, 13.67], [3.743, 7.962, 6.539], [4.509, 2.04, 18.068], [6.683, 7.696, 8.434], [9.424, 7.698, 12.486], [1.29, 7.815, 9.886], [5.828, 9.706, 12.511], [2.698, 5.602, 9.575], [7.82, 4.75, 7.592], [2.595, 2.684, 7.869], [5.491, 1.182, 6.706], [9.452, 8.783, 13.702], [5.944, 5.358, 12.859], [4.629, 0.159, 13.069], [5.941, 9.954, 10.894], [7.615, 5.301, 9.111], [2.109, 6.927, 8.849], [10.08, 1.79, 8.705], [6.108, 6.828, 10.782], [6.416, 6.373, 9.319], [4.412, 10.348, 8.668], [3.906, 3.559, 8.188], [4.159, 0.345, 7.131], [7.234, 10.134, 13.186], [5.584, 8.13, 12.844], [9.396, 4.462, 7.429], [5.149, 2.767, 12.754], [4.166, 1.322, 10.795], [6.806, 7.455, 6.822], [1.114, 6.364, 7.717], [6.284, 1.548, 9.202], [2.072, 2.208, 9.305], [2.573, 7.153, 5.687], [4.028, 4.717, 9.309], [5.128, 5.672, 8.656], [0.721, 3.936, 12.952], [10.471, 8.744, 9.755], [6.64, 1.864, 7.636], [7.368, 5.939, 6.567], [3.514, 4.735, 13.259], [1.054, 2.339, 12.774], [0.057, 6.533, 12.63], [8.113, 9.468, 14.374], [9.496, 8.738, 6.894], [3.752, 9.564, 6.239], [1.523, 3.654, 7.195], [4.133, 1.55, 12.394], [0.715, 1.389, 9.8], [4.535, 4.269, 10.777], [0.493, 5.216, 5.499], [7.998, 6.945, 12.558], [6.892, 3.44, 7.359], [0.471, 1.554, 14.104], [9.544, 8.254, 8.456], [1.056, 6.641, 6.125], [9.59, 8.474, 11.08], [0.6, 10.254, 9.754], [0.447, 1.852, 11.344], [3.296, 7.754, 8.104], [2.926, 1.389, 6.978], [8.011, 1.134, 7.239], [8.429, -0.008, 15.567], [4.788, 4.308, 12.374], [10.473, 7.84, 5.942], [5.292, 7.533, 6.207], [9.605, 1.288, 7.211], [10.063, 10.273, 6.829], [5.233, 0.518, 9.893], [0.107, 3.94, 6.491], [7.954, 8.522, 6.352], [10.096, 2.412, 6.103], [6.413, 6.824, 12.344], [0.451, 10.332, 16.457], [3.064, 5.678, 21.23], [1.684, 3.782, 23.346], [8.404, 0.281, 24.728], [9.121, 0.175, 17.383], [4.402, 7.287, 23.153], [3.157, 0.283, 24.738], [5.818, 2.033, 23.627], [3.189, 9.553, 17.843], [7.325, 7.3, 16.673], [9.36, 0.31, 21.015], [9.655, 3.786, 23.142], [0.296, 1.95, 21.456], [9.654, 0.284, 23.146], [4.453, 2.037, 25.104], [5.369, 0.095, 19.418], [4.403, 0.287, 23.15], [0.571, 5.533, 23.628], [-0.052, 0.256, 19.228], [5.618, 5.469, 21.532], [7.815, 0.658, 19.067], [9.652, 7.285, 23.143], [1.683, 7.285, 23.348], [5.297, 4.315, 19.348], [9.701, 2.036, 25.102], [7.261, 9.034, 25.152], [7.261, 5.529, 25.157], [3.197, 4.523, 15.173], [5.818, 9.033, 23.63], [8.262, 1.877, 21.417], [5.172, 2.094, 21.176], [2.011, 2.034, 25.163], [6.772, 9.16, 19.481], [6.27, 2.068, 19.156], [7.532, 3.635, 19.907], [2.012, 9.034, 25.162], [5.596, 9.077, 21.482], [3.156, 7.284, 24.739], [6.933, 0.283, 23.336], [4.403, 3.791, 23.152], [1.683, 0.284, 23.349], [7.55, 5.903, 18.33], [0.57, 2.033, 23.631], [2.528, 0.66, 20.207], [9.258, 3.621, 21.087], [8.304, 8.972, 20.754], [9.702, 9.03, 25.102], [8.407, 7.28, 24.729], [1.251, 2.064, 19.509], [7.26, 2.031, 25.151], [4.203, 0.129, 21.085], [4.219, 7.293, 20.944], [0.57, 9.033, 23.631], [9.666, 7.36, 21.063], [6.933, 3.784, 23.337], [9.914, 2.072, 16.805], [3.126, 7.242, 19.099], [2.586, 3.492, 19.956], [6.93, 7.281, 23.344], [3.156, 3.783, 24.738], [9.702, 5.531, 25.099], [8.406, 3.781, 24.727], [0.238, 5.553, 21.507], [5.366, 0.12, 16.418], [4.453, 5.534, 25.114], [0.272, 9.095, 21.505], [2.01, 5.534, 25.158], [4.153, 3.973, 21.043], [-0.059, 3.664, 19.53], [3.073, 8.898, 21.154], [4.455, 9.036, 25.108], [5.816, 5.531, 23.635], [1.916, 1.676, 17.672], [3.689, 7.662, 17.008], [6.016, 7.214, 19.839], [0.313, 7.343, 19.498], [6.791, 5.405, 19.833], [5.477, 7.867, 17.471], [2.638, 2.012, 12.796], [1.795, 3.249, 15.607], [6.936, 5.429, 15.868], [8.243, 5.731, 20.984], [7.966, 8.892, 17.884], [1.642, 5.913, 14.688], [0.8, 5.143, 17.519], [4.89, 3.43, 15.486], [0.41, 6.321, 16.3], [2.871, 0.853, 15.565], [3.699, 5.861, 16.625], [7.262, 8.248, 15.02], [1.618, 7.591, 16.77], [7.034, 2.767, 17.364], [1.478, 5.462, 19.687], [3.867, 0.632, 17.057], [6.66, 3.648, 15.817], [7.588, 2.971, 14.57], [9.871, 5.342, 14.918], [0.936, 1.559, 15.96], [9.397, 7.145, 16.709], [1.656, 9.091, 19.544], [3.774, 8.314, 15.441]]}, "run_times": ["melt and quench of 2 cells with the learned potential PET-MAD, 64 runs (173 atoms): 2,756 to 6,761 s each on 4 vCPUs (AMD EPYC, Intel Xeon).", "r²SCAN relaxation, 127 runs (173 atoms): 136 to 1,190 s each on 16 vCPUs (AMD EPYC, Intel Xeon).", "HSE06 single point, 4 runs (173 atoms): 491 to 932 s each on 16 vCPUs (AMD EPYC, Intel Xeon)."]}